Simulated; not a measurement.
{"formula": "Ag2CdSnS4", "space_group": "I-42m", "property": "surface energy and band edges", "of": {"face": "(1 0 3)", "terminations": ["half a plane of Ag, with S at 0.41 Å beneath it as cut", "half a plane of Ag, with S at 0.47 Å beneath it as cut"]}, "method": {"name": "r²SCAN+rVV10 on a slab", "program": "dft"}, "notes": ["The cut leaves half of one plane on each side, and a face that ends in a whole plane can have very different values.", "The cut breaks 6.7 Ag–S (2.53 Å), 1.7 Cd–S (2.55 Å) and 1.7 Sn–S (2.42 Å) bonds per nm², for the two new faces together.", "The slab's two sides differ, so its energy and stress are their means, and any pair of numbers is in the order of the terminations.", "The slab is bare and stoichiometric. A learned potential (PET-OMat) chose its cut.", "The values leave out spin–orbit coupling.", "The remaining notes are on the crystal's structure and ground state.", "r²SCAN+rVV10 puts Cu's and Ag's filled d levels too high, so such a compound's gap is typically 0.6 to 1.1 eV too narrow, and can close."], "caution": "Some of these results are doubtful; see the notes after them.", "structure": {"cell": {"a": 5.705, "c": 11.887}, "sites": [["Ag", "4d", 0, 0.5, 0.25], ["Cd", "2a", 0, 0, 0], ["Sn", "2b", 0, 0, 0.5], ["S", "8i", 0.24, 0.24, 0.3784]], "relaxed_in": "r²SCAN+rVV10", "starting_structure": "a calculated one from the Alexandria database", "slab": {"atoms": 96, "thickness_A": 19.5, "surface_cell": {"a": 10.8, "b": 11.41, "gamma": 74.7}}}, "values": {"mean_surface_energy_J_per_m2": null, "ionisation_energy_eV": null, "electron_affinity_eV": null}, "ground_state": {"method": "r²SCAN+rVV10", "program": "dft", "energy_above_hull_meV_per_atom": 13, "magnetic_order": "none"}, "notes_on_the_results": {"notes": ["As cut, the slab has an electric field inside, from a polar cut or from charge that passes between its sides, and it wasn't relaxed. Another termination of this face needn't have one. Such a field tilts a slab's levels, and makes its energy depend on its thickness. So its figures are unreliable, and none is given as a value.", "The remaining notes are on the crystal's structure and ground state.", "Another structure of this formula, one from OQMD in space group Pc, lies 7 meV per atom below the crystal."], "on_the_method": {"known_error": "None applies, since it gives no value."}}, "run_times": {"this_property": ["The learned potential PET-OMat, first guess at the structure, which DFT may not use (8 atoms): 16 s on 4 vCPUs (AMD EPYC).", "The learned potential PET-OMat, screening and relaxations of candidate slabs, 3 runs (at most 128 atoms): from 35 s (1 face) to 4.8 min (13 faces) on 16 vCPUs, summing to 6.6 min.", "r²SCAN+rVV10 relaxation in a fixed cell, 6 runs (cell with vacuum): from 21 s (24 atoms, 16 k-points, 4 steps) to 2.1 min (64 atoms, 8 k-points, 6 steps) on 16 vCPUs (AMD EPYC), summing to 5.9 min.", "r²SCAN+rVV10 single point, 13 runs: from 10 s (8 atoms, 170 k-points) to 6.5 min (96 atoms, 25 k-points, cell with vacuum) on 16 vCPUs (AMD EPYC), summing to 18 min.", "r²SCAN+rVV10 single point, 4 runs: from 21 s (8 atoms, 150 k-points) to 46 s (40 atoms, 3 k-points, cell with vacuum) on 4 vCPUs (AMD EPYC), summing to 2.1 min.", "r²SCAN+rVV10 single point with band energies, 3 runs (cell with vacuum): from 51 s (32 atoms, 25 k-points, bands at 28 k-points) to 3.2 min (64 atoms, 10 k-points, bands at 18 k-points) on 16 vCPUs (AMD EPYC), summing to 5.7 min.", "r²SCAN+rVV10 single point with band energies, 2 runs (8 atoms, bands at 1 k-point): 11 s (75 k-points) and 12 s (5×5×5 k-mesh) on 4 vCPUs (AMD EPYC).", "HSE06 single point with band energies (8 atoms, 75 k-points, bands at 1 k-point): 21 s on 16 vCPUs (AMD EPYC).", "HSE06 single point, 3 runs (cell with vacuum): from 4.5 min (24 atoms, 9 k-points) to 27 min (40 atoms, 3 k-points) on 16 vCPUs (AMD EPYC), summing to 47 min.", "Together these used 22 vCPU-hours.", "These runs were for 4 cuts of its faces together."]}}